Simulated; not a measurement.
{"formula": "RbBiCoCl6", "space_group": "C2", "property": "refractive index and optical absorption", "method": {"name": "r²SCAN+U+rVV10 by independent particles, moved to HSE06's gap, without excitons, local fields, phonons or spin–orbit coupling", "program": "dft", "known_error": "We have no test on magnets, and in our tests on 54 other crystals with direct gaps over 1.2 eV, it missed the refractive index measured below the gap by 3% on average."}, "notes": ["In a magnet one shift for all transitions is crude, and those within an ion's own shell, which colour many such crystals, are missing. If p, d or f levels of Bi form a band edge, spin–orbit coupling mixes them, which can brighten a weak or forbidden transition, though not one that parity forbids, and can shrink the spread between polarisations.", "Spin–orbit coupling, which is left out, narrows the band gap by an estimated 0.16 eV, and may move the onsets by as much.", "The onsets share the error of HSE06's gap. In our tests on 44 magnetic insulators of 3d metals, HSE06 missed the measured gap, mostly an edge of absorption, by 0.7 eV on average, and was usually too wide.", "Coordinates of k are in the reciprocal axes of the conventional cell.", "The remaining notes are on the crystal's structure and ground state.", "The crystal's structure is within 0.1 Å of space group P312.", "In our tests on five chlorides and bromides, the gap in r²SCAN with a U was up to 1.5 eV too narrow.", "With spin–orbit coupling a gap in r²SCAN+U+rVV10 is usually too narrow, so it needn't be nearer the real one than the gap without.", "r²SCAN+U+rVV10 can choose the wrong magnetic order, or give one to a crystal that really has none.", "With a U, an order of the d orbitals can distort a crystal far more than it really does."], "caution": "Some of these results are doubtful; see the notes after them.", "values": {"refractive_index_at_long_wavelengths": 1.81, "electronic_permittivity": 3.28, "refractive_index_at_589_nm": 1.86, "refractive_index_at_589_nm_by_polarisation": {"along c": 1.81, "along a": 1.87, "along b": 1.88}, "birefringence_at_long_wavelengths": 0.054, "birefringence_at_589_nm": 0.062, "abbe_number": 25, "onset_of_direct_absorption_at_1_per_μm_eV": 4.09, "onset_above_band_gap_eV": 0.0, "onset_of_direct_absorption_at_10_per_μm_eV": 5.4, "direct_absorption_at_589_nm_per_μm": 0, "efficiency_of_an_ideal_solar_cell_0.5_μm_thick_by_direct_absorption_percent": 0.0}, "structure": {"cell": {"a": 6.706, "b": 11.704, "c": 7.041, "beta": 90.07}, "sites": [["Rb", "2a", 0, 0, 0], ["Bi", "2b", 0, 0.3338, 0.5], ["Co", "2b", 0, 0.6665, 0.5], ["Cl", "4c", 0.1251, 0.5141, 0.7111], ["Cl", "4c", 0.162, 0.8081, 0.708], ["Cl", "4c", 0.2049, 0.1775, 0.7079]], "relaxed_in": "r²SCAN+U+rVV10 (U = 2.3 eV on Co)", "starting_structure": "a calculated one from the Alexandria database"}, "ground_state": {"method": "r²SCAN+U+rVV10", "program": "dft", "energy_above_hull_meV_per_atom": 40, "magnetic_order": "ferromagnetic", "kind_of_order_is_decided_in_this_method": false}, "notes_on_the_results": {"notes": ["Every transition is moved up by 0.93 eV, which makes the least direct gap 4.09 eV, as in HSE06. That is also its band gap.", "The transition across r²SCAN+U+rVV10's least direct gap, at a point near k = (0.14, 0.01, −0.5), is weak: its Kane energy 2|p|²/m is 0.15 eV, as a mean over polarisations. The first transition at that point whose mean Kane energy is 1 eV or more lies 1.25 eV higher.", "Some polarisation reaches 1 per μm at 4.09 eV, but from 4.33 to 4.60 eV none does, and only at 4.74 eV do they all. The first polarisation lies along b and the last at 44° from c, 90° apart. In between, the strongest absorption falls back to 0.00 per μm, at 4.46 eV.", "Up to 11 eV, the mean ε₂, smoothed by 0.1 eV, has peaks of 6.0 at 5.8 eV, 5.0 at 6.9 eV and 1.6 at 8.2 eV.", "A weaker band lies below the main absorption, and the onset at 1 per μm may be either's.", "The remaining notes are on the crystal's structure and ground state.", "The crystal's relaxation began in space group P312 with 9 atoms in the primitive cell, and didn't keep that symmetry.", "The magnetic order is undecided, since the lowest states are too close to rank with confidence."]}, "run_times": {"this_property": ["HSE06 single point with band energies (9 atoms, 3×3×3 k-mesh, bands at 6 k-points, spin-polarised): 65 s on 16 vCPUs (Intel Xeon).", "r²SCAN+U+rVV10 single point with independent-particle optics (9 atoms, 180 k-points, 97 bands, k·p interpolation between the k-points, spin-polarised): 87 s on 16 vCPUs (Intel Xeon).", "r²SCAN+U+rVV10 single point with independent-particle optics (9 atoms, 180 k-points, 1 k-point for the optics, 26 empty bands, spin-polarised): 81 s on 16 vCPUs (Intel Xeon).", "Together these used 62 vCPU-minutes."]}}